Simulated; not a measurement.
{"formula": "EuNiSi2", "space_group": "Cmcm", "property": "Mössbauer parameters", "of": {"nucleus": "151Eu"}, "method": {"name": "r²SCAN", "program": "dft", "known_error": "In our tests its isomer shifts missed 26 measured ones by 1.3 mm/s on average, of a range of 14."}, "notes": ["The parameters are for atoms at rest. Velocities are for the γ ray of 21.54 keV. The coupling is eQVzz, for the ground level's tabulated quadrupole moment Q of +903 mb (Stone, IAEA, INDC(NDS)-0833, 2021).", "The isomer shift is against EuF₃, from the density at the nucleus by a straight line that is fitted to the measured shifts of 26 sites. It spreads the shifts of Eu(II) about half as widely again as they are measured. For Eu(III) it has held only in oxides and a fluoride. Beside Cl and Br, r²SCAN left that ion partly divalent, and its shift 4 mm/s too low. We haven't compared this nucleus's calculated couplings with measured ones.", "Spin–orbit coupling is left out, which can move the gradients at and beside Eu. In our tests it moved some heavy elements' by next to nothing, and Bi's in Bi₂Se₃ by over half.", "The gradients are those of the magnetic state, whose order, uneven filling of the orbitals or slight distortion can give a site a gradient or an asymmetry that the structure's symmetry forbids.", "In a metal, Eu that is really trivalent or of intermediate valence can come out too nearly divalent, with a shift that is several mm/s too low.", "The remaining notes are on the crystal's structure and ground state.", "r²SCAN puts Eu's filled 4f levels too high, which narrows the gap of a compound of divalent Eu or closes it, and its volume can be 5% too small. It also binds trivalent Eu too weakly, by about 0.6 eV for each Eu atom beyond its usual error, in our test against measurement.", "r²SCAN can choose the wrong magnetic order in a metal."], "structure": {"cell": {"a": 4.15, "b": 16.455, "c": 4.015}, "sites": [["Eu", "4c", 0, 0.1074, 0.25], ["Ni", "4c", 0, 0.319, 0.25], ["Si", "4c", 0, 0.4585, 0.25], ["Si", "4c", 0, 0.7504, 0.25]], "relaxed_in": "r²SCAN", "starting_structure": "a calculated one from the Materials Project"}, "values": {"sites": {"Eu": {"isomer_shift_mm_per_s": -6.4, "quadrupole_coupling_mm_per_s": 8.04, "Vzz_1e21_V_per_m2": 6.4, "asymmetry": 0.2, "Vzz_axis": "along b"}}}, "ground_state": {"method": "r²SCAN", "program": "dft", "energy_above_hull_meV_per_atom": 0, "magnetic_order": "antiferromagnetic"}, "notes_on_the_results": {"notes": ["No hyperfine field is given, since in our tests at Eu and Gd its contact part was 3 to 8 times the whole measured field."]}, "run_times": {"this_property": ["r²SCAN single point with electric field gradients, 2 runs (16 atoms, spin-polarised): 2.1 min (360 k-points) and 4.7 min (756 k-points) on 16 vCPUs (AMD EPYC)."]}}